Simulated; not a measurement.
{"formula": "C2H5Li2NO6S", "space_group": "Pna2_1", "property": "lattice thermal conductivity", "of": {"temperature_K": 300}, "method": {"name": "the phonons' Boltzmann equation with three-phonon, four-phonon and isotope scattering, and wave-like tunnelling between branches, on forces from r²SCAN+rVV10", "program": "The DFT code, phono3py 4.13 and FourPhonon 1.3, with our own scripts for the force constants", "known_error": "In our tests near 300 K, some in PBEsol, crystals that were too anharmonic for this method or had imaginary modes came out at 0.3 to 4 times the measured value."}, "notes": ["An element's sites are numbered in the order in which the structure lists them.", "Wavevectors q are in the reciprocal axes of the conventional cell.", "The remaining notes are on the crystal's structure and ground state.", "The gap in r²SCAN+rVV10 is typically 20 to 30% too narrow, by our tests."], "caution": "Some of these results are doubtful; see the notes after them.", "structure": {"cell": {"a": 16.231, "b": 4.934, "c": 7.566}, "sites": [["Li", "4a", 0.1926, 0.2234, 0], ["Li", "4a", 0.2059, 0.2243, 0.4397], ["C", "4a", 0.0519, 0.7053, 0.6987], ["C", "4a", 0.0926, 0.4315, 0.7245], ["O", "4a", 0.0771, 0.7433, 0.2413], ["O", "4a", 0.0976, 0.3379, 0.8779], ["O", "4a", 0.1186, 0.3203, 0.5859], ["O", "4a", 0.1909, 0.4238, 0.2212], ["O", "4a", 0.1935, 0.8407, 0.0544], ["O", "4a", 0.2095, 0.8473, 0.3744], ["N", "4a", 0.0113, 0.7991, 0.8624], ["H", "4a", 0.015, 0.0127, 0.3423], ["H", "4a", 0.0055, 0.6923, 0.5947], ["H", "4a", 0.0354, 0.3291, 0.4013], ["H", "4a", 0.0521, 0.8076, 0.9657], ["H", "4a", 0.0983, 0.8545, 0.6604], ["S", "4a", 0.1669, 0.7144, 0.2241]], "relaxed_in": "r²SCAN+rVV10", "starting_structure": "a measured one from the Crystallography Open Database"}, "values": {"conductivity_W_per_m_K": null}, "ground_state": {"method": "r²SCAN+rVV10", "program": "dft", "energy_above_hull_meV_per_atom": 57, "magnetic_order": "none"}, "notes_on_the_results": {"notes": ["The conductivity isn't settled, since the calculation gives its phonons a mean width of 37.0% of their frequencies, counting none as over 100%, which is too wide for the method, whose limit is 8%. That width may be the method's error, since the crystal has stiff bonds, with phonons up to 3392 cm⁻¹, and where such bonds swing, as in a molecular ion, this method can overstate four-phonon scattering. Without four-phonon scattering, whose calculated rates are unsure once they are so high, the mean width would be 6.7%. The fitted force constants give no imaginary phonon.", "Much of the heat would pass by tunnelling between modes, which this method overestimates in a crystal of weakly bound layers, chains or molecules. The solution itself came to 1.59 W/(m K), as a mean over directions. That and the figures below may be far off, and count as no values. In our tests, crystals that were too anharmonic mostly came out at 0.4 to 0.9 times their measured conductivities, but CuI at 4 times. The force constants were fitted to the forces in 70 randomly displaced supercells, with Born charges found by perturbation theory with r²SCAN.", "By direction, the solution came to 1.75 W/(m K) along a, 1.39 along b and 1.62 along c. The lowest isn't settled, since much of it is tunnelling between modes, which this method overestimates across weakly bound layers or chains.", "The heat capacity is 2.22 MJ/(m³ K). In displacements as large as classical thermal motion's, the cubic forces are 14% of the harmonic ones. The strongest bonds set that figure, which says little of a loosely held atom. Over all the modes, most of which carry little heat, the phonons' widths are on average 37.0% of their frequencies, and would be 6.7% without four-phonon scattering. Four-phonon collisions make 60% of the scattering of those that carry the heat.", "Half of the heat is carried by phonons below 129 cm⁻¹, and nine tenths below 495, in a spectrum that reaches 3392 and whose widest gap runs from 1694 to 3051. Half is carried by free paths of over 0.24 nm, in modes that hold 6.3% of the heat capacity. Half is carried by phonons that are faster than 1.3 km/s, and half by those that live longer than 0.21 ps. These medians follow whichever modes still carry the heat, so more scattering can raise them.", "By frequency, in steps of 100 cm⁻¹ from zero, the shares of the heat are 42, 18, 11, 4, 15 and 4%, with 5% above 600. By branch, counted from the lowest at each wavevector, the first 6 carry 3, 4, 5, 7, 5 and 6%, and the other 198 together 70%.", "These are the 8 modes with the largest shares of the heat on this mesh of 63 wavevectors, each with its number of equivalent wavevectors, its frequency, speed and lifetime, and their joint share: branch 4 at q = (1/3, 0, 0), ×2, 33 cm⁻¹, 3.0 km/s, 0.65 ps, 2.3%; branch 2 at q = (0, 1/7, 0), ×2, 31 cm⁻¹, 3.1 km/s, 0.37 ps, 2.1%; branch 6 at q = (0, 0, 1/3), ×2, 66 cm⁻¹, 1.3 km/s, 2.5 ps, 1.7%; branch 5 at q = (0, 1/7, 0), ×2, 50 cm⁻¹, 3.4 km/s, 0.22 ps, 1.6%; branch 4 at q = (1/3, 1/7, 1/3), ×8, 54 cm⁻¹, 2.0 km/s, 0.15 ps, 1.4%; branch 12 at q = (1/3, 2/7, 1/3), ×8, 97 cm⁻¹, 1.3 km/s, 0.50 ps, 1.3%; branch 4 at q = (0, 2/7, 0), ×2, 59 cm⁻¹, 2.6 km/s, 0.41 ps, 1.3%; branch 6 at q = (1/3, 1/7, 1/3), ×8, 65 cm⁻¹, 1.4 km/s, 0.38 ps, 1.2%. The modes nearest Γ also stand for the longer waves that the mesh misses, so their shares, and those of the lowest frequencies, depend on the mesh. The four-phonon rates are sampled at random, so the lifetime and share of a mode that is scattered mostly that way can be far off.", "It would be 16% higher without four-phonon scattering, the same with one isotope of each element, and the same by relaxation times, which treat every collision as resisting the flow. Tunnelling between modes gives 96% of it, or 1.5 W/(m K), which is left out of the shares of the heat above. In grains of 100 nm, whose walls scatter every phonon, it is 1.59 W/(m K), or 100% as much. That includes 1.5 W/(m K) of tunnelling, which was calculated again with the walls' scattering added to the modes' widths. Of the heat in those grains, tunnelling aside, half is carried below 129 cm⁻¹ and nine tenths below 495, and the lowest three branches carry 12%. Tunnelling isn't calculated again for the mean values without four-phonon scattering and with one isotope of each element, but is held at 1.5 W/(m K).", "By the fitted force constants, the lowest optical mode at Γ is 38 cm⁻¹, with 64% of its kinetic energy on O (27% on O1 and 11% on O3) and 17% on S; and the lowest mode of the waves that double the cell, at q = (1/2, 0, 0), is 25 cm⁻¹, moving the atoms mostly along c, with 55% of its kinetic energy on O (13% on O1 and 11% on O3), 17% on S and 12% on C. Under 40 cm⁻¹ the fit can be off by tens of cm⁻¹, and can hide a weak instability. A mode can be low because its atoms are heavy, so these shares needn't show which atom is held most loosely.", "At 300 K its phonons are strongly damped. Heat then also shifts their frequencies, which is left out, and can change the value by a third or more. The widths and the four-phonon share may be too high, and the conductivity too low, since the crystal has stiff bonds, with phonons up to 3392 cm⁻¹, and where such bonds swing, as in a molecular ion, this method can overstate four-phonon scattering. Hydrogen's zero-point motion is large, and its effect on the force constants is left out. In our test, r²SCAN gave LiH 1.5 times its measured conductivity, and NaH 3 times a pressed pellet's.", "In its harmonic spectrum, by frozen waves, a mode at Γ or on the zone's boundary is too soft, beside the calculation's noise, to be sure of its frequency or that it's real."]}, "run_times": {"this_property": ["Drawing of randomly displaced supercells: 20 s on 4 vCPUs (AMD EPYC).", "r²SCAN+rVV10 single point, 74 runs: from 7 s (204 atoms, 2 k-points) to 2.0 min (340 atoms, 4 k-points) on 16 vCPUs, summing to 31 min.", "r²SCAN DFPT permittivity and Born charges with their ground state (68 atoms, 16 k-points, further k-points of its own for the field's response): 28 s on 16 vCPUs (Intel Xeon).", "phono3py and FourPhonon, phonon Boltzmann transport with three-phonon scattering and randomly sampled four-phonon processes, after a fit of force constants to given forces (68 atoms, 63 three-phonon q-points): 32 min on 32 vCPUs (AMD EPYC).", "Together these used 26 vCPU-hours."]}}